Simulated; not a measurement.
{"series": "Loss of NHMe2 from Ti(NHMe2)Z4 as a neutral molecule, in the gas", "what_changes": "the ligand Z, which stays", "about": "These values are gathered from the members' own records, and the series may have further members that aren't given here. A pair of members is compared in the methods that have both. The methods disagree on it if two put it in opposite orders, each by more than any stated margin, and it's otherwise too close to tell if one is within that margin. Signs are counted likewise. A percentage is null where the mean size is within the margin. Agreement between methods doesn't show that they're right.", "quantities": [{"quantity": "the reaction's enthalpy at 298 K, in kJ/mol", "methods_and_checks": ["Single points, in Gaussian bases, on PBE0-D3(BJ) structures, with shared vibrational and spin–orbit terms. CCSD(T) is in a triple-zeta basis, with MP2's correction to quadruple zeta. A member may never have been made. The check that follows covers only the members that are marked as within it. On 25 measured binding enthalpies of neutral ligands (mostly CO on transition metals, and amines and ethers on group 13), ωB97M-V is off by a mean of 13 kJ/mol (12%), and misses the marks that were set beforehand."], "members": [{"member": "TiF4(NHMe2) (Z = F)", "ωB97M-V": 91.6, "PBE0-D3(BJ)": 87.6, "r²SCAN-D4": 92.4, "ωB97M(2)": 94.7, "CCSD(T)": 102.7}, {"member": "Ti(NMe2)4(NHMe2) (Z = NMe2, dimethylamido)", "note": "In the lowest form found, NHMe2 is only loosely held, over 1.3 times the sum of the covalent radii from the centre.", "ωB97M-V": 21.9, "PBE0-D3(BJ)": 22.3, "r²SCAN-D4": 21.2, "ωB97M(2)": 21.1, "CCSD(T)": 23.3}, {"member": "Ti(OMe)4(NHMe2) (Z = OMe, methoxo)", "ωB97M-V": 61.8, "PBE0-D3(BJ)": 55.1, "r²SCAN-D4": 60.1, "ωB97M(2)": 64.4, "CCSD(T)": 72.0}], "agreement": {"margin": 4.0, "all methods": {"on_each_member's_sign": {"agree": 3, "disagree": 0}, "on_each_pair's_order": {"agree": 3, "disagree": 0}}, "PBE0-D3(BJ) against ωB97M-V": {"on_each_member's_sign": {"agree": 3, "disagree": 0}, "on_each_pair's_order": {"agree": 3, "disagree": 0}, "mean_difference": -3.43, "mean_absolute_difference_as_percent_of_the_mean_size": 6.3, "mean_absolute_difference_in_changes_between_members_as_percent_of_their_mean_size": 10.2}, "r²SCAN-D4 against ωB97M-V": {"on_each_member's_sign": {"agree": 3, "disagree": 0}, "on_each_pair's_order": {"agree": 3, "disagree": 0}, "mean_difference": -0.533, "mean_absolute_difference_as_percent_of_the_mean_size": 1.8, "mean_absolute_difference_in_changes_between_members_as_percent_of_their_mean_size": 3.6}, "ωB97M(2) against ωB97M-V": {"on_each_member's_sign": {"agree": 3, "disagree": 0}, "on_each_pair's_order": {"agree": 3, "disagree": 0}, "mean_difference": 1.63, "mean_absolute_difference_as_percent_of_the_mean_size": 3.7, "mean_absolute_difference_in_changes_between_members_as_percent_of_their_mean_size": 5.6}, "CCSD(T) against ωB97M-V": {"on_each_member's_sign": {"agree": 3, "disagree": 0}, "on_each_pair's_order": {"agree": 3, "disagree": 0}, "mean_difference": 7.57, "mean_absolute_difference_as_percent_of_the_mean_size": 12.9, "mean_absolute_difference_in_changes_between_members_as_percent_of_their_mean_size": 13.9}}}, {"quantity": "the length of the bond that breaks, in Å", "methods_and_checks": ["Relaxed in PBE0-D3(BJ), in the DFT code. On 33 measured gas-phase bond lengths, PBE0-D3(BJ) is off by a mean of 0.009 Å (0.5%), and passes the marks that were set beforehand."], "members": [{"member": "TiF4(NHMe2) (Z = F)", "PBE0-D3(BJ)": 2.294}, {"member": "Ti(OMe)4(NHMe2) (Z = OMe, methoxo)", "PBE0-D3(BJ)": 2.33}]}]}